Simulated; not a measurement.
{"formula": "YbCoC2", "space_group": "Amm2", "property": "surface energy and work function", "of": {"face": "(0 1 1)", "terminations": ["Yb, with C at 0.53 Å beneath it as cut", "Co, with C at 0.56 Å beneath it as cut"]}, "method": {"name": "r²SCAN on a slab", "program": "dft", "known_error": "In our r²SCAN tests on four faces of Fe and Ni, work functions were 0.25 to 1.0 eV too low, and Fe's mean surface energy matched measurement; other magnets' are untested."}, "notes": ["The slab was started in the crystal's magnetic order, and no other was tried at the face.", "Its f electrons can settle in other orbitals than the crystal's, which isn't checked directly. In our tests that moved a metal's surface energy by about 0.1 J/m², and made an oxide's far too high.", "The surface stress is rough: in our test on one face of a metal, it went from 0.8 to 1.9 N/m with the mesh and the thickness.", "The moments are sizes, for each element's outermost atoms, however deep those lie. Each is within a sphere whose radius is about 0.4 of its atom's shortest bond, so a change in that bond at the face changes the value by that alone.", "The cut breaks 30.4 Yb–Co (2.89 to 2.93 Å), 15.2 Yb–C (2.63 Å) and 7.6 Co–C (1.90 Å) bonds per nm², for the two new faces together.", "The slab's two sides differ, so its energy and stress are their means, and any pair of numbers is in the order of the terminations.", "The slab is bare and stoichiometric. A learned potential (PET-OMat) chose its cut and starting positions, from which r²SCAN relaxed it, with its middle held. A reconstruction may have been missed, and no other thickness was tried.", "The values leave out spin–orbit coupling.", "The remaining notes are on the crystal's structure and ground state.", "r²SCAN binds trivalent Yb too weakly, by about 0.6 eV for each Yb atom beyond its usual error, and divalent YbCl₂ by 0.4, in our tests against measurement. It also puts Yb's filled 4f levels too high, which narrows the gap of a compound of divalent Yb or closes it.", "r²SCAN can give a metal moments that are too large, or that the real one lacks, and can choose the wrong order."], "caution": "Some of these results are doubtful; see the notes after them.", "structure": {"cell": {"a": 3.562, "b": 4.468, "c": 5.877}, "sites": [["Yb", "2a", 0, 0, 0], ["Co", "2b", 0.5, 0, 0.387], ["C", "4e", 0.5, 0.1539, 0.6978]], "relaxed_in": "r²SCAN", "starting_structure": "a calculated one from the Materials Project", "slab": {"atoms": 12, "thickness_A": 10.7, "surface_cell": {"a": 3.56, "b": 3.69, "gamma": 90.0}}}, "values": {"mean_surface_energy_J_per_m2": 2.01, "work_function_eV": [1.85, 3.51], "mean_tensile_surface_stress_averaged_over_directions_N_per_m": 0.4, "outer_atoms_move_out_from_slab_middle_A": [{"Yb": -0.13}, {"Co": -0.06}], "moment_within_spheres_of_topmost_atoms_μB": [{"Yb": 0.22, "Co": 0.38}, {"Yb": 0.38, "Co": 1.63}], "their_moment_within_spheres_in_the_crystal_μB": [{"Yb": 0.45, "Co": 0.5}, {"Yb": 0.45, "Co": 0.5}]}, "ground_state": {"method": "r²SCAN", "program": "dft", "energy_above_hull_meV_per_atom": 0, "magnetic_order": "ferromagnetic"}, "notes_on_the_results": {"notes": ["Those differ slightly, which adds to the error of any difference between the runs, and can by itself fail a check.", "Another cut of this face gives 2.4 J/m², as the mean of its two sides.", "The remaining notes are on the crystal's structure and ground state.", "Spin–orbit coupling takes the ground state's density of states at the Fermi level from 0.44 to 0.57 per eV per atom."]}, "run_times": {"this_property": ["The learned potential PET-OMat, first guess at the structure, which DFT may not use (4 atoms): 10 s on 4 vCPUs (AMD EPYC).", "The learned potential PET-OMat, screening and relaxations of candidate slabs, 3 runs (at most 96 atoms): from 34 s (1 face) to 2.2 min (12 faces) on 16 vCPUs (AMD EPYC), summing to 3.5 min.", "r²SCAN relaxation in a fixed cell, 4 runs (spin-polarised, cell with vacuum): from 39 s (12 atoms, 110 k-points, 6 steps) to 2.6 min (32 atoms, 63 k-points, 5 steps) on 16 vCPUs (AMD EPYC), summing to 7.6 min.", "r²SCAN single point, 7 runs (spin-polarised): from 33 s (4 atoms, 4,560 k-points) to 2.0 min (20 atoms, 165 k-points, cell with vacuum) on 16 vCPUs (AMD EPYC), summing to 7.5 min.", "r²SCAN single point, with its SCF unconverged (32 atoms, 130 k-points, spin-polarised, cell with vacuum): 27 min on 16 vCPUs (AMD EPYC).", "r²SCAN single point (32 atoms, 130 k-points, spin-polarised, cell with vacuum): 23 min on 32 vCPUs (AMD EPYC).", "Together these used 24 vCPU-hours.", "These runs were for 4 cuts of its faces together."]}}